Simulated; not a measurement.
{"formula": "C12H30N2O14", "space_group": "P-1", "property": "refractive index and optical absorption", "method": {"name": "r²SCAN+rVV10 by independent particles, moved to HSE06's gap, without excitons, local fields, phonons or spin–orbit coupling", "program": "dft", "known_error": "In our tests on three crystals of molecules or rare-gas atoms the refractive index was 6 to 9% too high, partly because their relaxed cells are denser than the measured ones."}, "notes": ["Local fields, which are strong in a molecule or a molecular ion, would lower the index most along its bonds, and can halve the birefringence, though they hardly changed a carbonate's.", "The onsets rest on HSE06's gap, which is too narrow in such crystals, and leave out excitons, which lower a real edge and so take back much of that error, or reverse it. In our two tests, that gap lay 0.3 and 0.4 eV above the measured edge of absorption.", "Coordinates of k are in the reciprocal axes of the conventional cell.", "The remaining notes are on the crystal's structure and ground state.", "In a crystal of molecules, the gap in r²SCAN+rVV10 was typically 35 to 45% narrower than by G₀W₀ in our tests."], "values": {"refractive_index_at_long_wavelengths": 1.56, "electronic_permittivity": 2.44, "refractive_index_at_589_nm": 1.57, "refractive_index_at_589_nm_by_polarisation": {"at 36° from a": 1.5, "at 18° from c": 1.59, "at 44° from b": 1.63}, "birefringence_at_long_wavelengths": 0.124, "birefringence_at_589_nm": 0.132, "abbe_number": 60, "onset_of_direct_absorption_at_1_per_μm_eV": 5.07, "onset_above_band_gap_eV": 0.0, "onset_of_direct_absorption_at_10_per_μm_eV": 6.75, "direct_absorption_at_589_nm_per_μm": 0, "efficiency_of_an_ideal_solar_cell_0.5_μm_thick_by_direct_absorption_percent": 0.0}, "structure": {"cell": {"a": 7.291, "b": 7.565, "c": 9.474, "alpha": 73.29, "beta": 69.88, "gamma": 87.57}, "sites": [["C", "2i", 0.03, 0.1108, 0.2609], ["C", "2i", 0.0404, 0.726, 0.6798], ["C", "2i", 0.0763, 0.1314, 0.8084], ["C", "2i", 0.2507, 0.2019, 0.8306], ["C", "2i", 0.2556, 0.648, 0.4576], ["C", "2i", 0.4086, 0.726, 0.2988], ["H", "2i", 0.0548, 0.875, 0.0886], ["H", "2i", 0.0582, 0.0007, 0.3544], ["H", "2i", 0.0516, 0.2271, 0.7054], ["H", "2i", 0.0794, 0.3315, 0.3419], ["H", "2i", 0.0844, 0.6191, 0.7658], ["H", "2i", 0.1264, 0.6, 0.441], ["H", "2i", 0.1683, 0.1524, 0.1616], ["H", "2i", 0.2179, 0.3263, 0.8698], ["H", "2i", 0.2931, 0.0962, 0.9183], ["H", "2i", 0.308, 0.5294, 0.5289], ["H", "2i", 0.3108, 0.0148, 0.4735], ["H", "2i", 0.3664, 0.8567, 0.2344], ["H", "2i", 0.3743, 0.1611, 0.5399], ["H", "2i", 0.4243, 0.6277, 0.2311], ["H", "2i", 0.4888, 0.2495, 0.3079], ["O", "2i", 0.1144, 0.9547, 0.7846], ["O", "2i", 0.2024, 0.7869, 0.5359], ["O", "2i", 0.2687, 0.5725, 0.0365], ["O", "2i", 0.3462, 0.1462, 0.4495], ["O", "2i", 0.4113, 0.6458, 0.7844], ["O", "2i", 0.4094, 0.2444, 0.6838], ["O", "2i", 0.4684, 0.8178, 0.9176], ["N", "2i", 0.3816, 0.6818, 0.9205]], "relaxed_in": "r²SCAN+rVV10", "starting_structure": "a measured one from the Crystallography Open Database"}, "ground_state": {"method": "r²SCAN+rVV10", "program": "dft", "energy_above_hull_meV_per_atom": 354, "magnetic_order": "none"}, "notes_on_the_results": {"notes": ["Every transition is moved up by 1.35 eV, which makes the least direct gap 5.07 eV, as in HSE06. That is also its band gap.", "The transition across r²SCAN+rVV10's least direct gap, at a point near k = (0.36, 0.21, 0.24), is weak: its Kane energy 2|p|²/m is 0.02 eV, as a mean over polarisations. The first transition at that point whose mean Kane energy is 1 eV or more lies 2.26 eV higher.", "Some polarisation reaches 1 per μm at 5.07 eV, and at 5.27 eV all of them do, a spread of 0.20 eV. The first polarisation lies at 36° from a and the last at 51° from b, 87° apart. In between, the strongest absorption falls back to 0.94 per μm, at 5.18 eV.", "Up to 12 eV, the mean ε₂, smoothed by 0.1 eV, has a peak of 2.4 at 7.2 eV.", "The remaining notes are on the crystal's structure and ground state.", "Its volume ends 7% smaller than in the measured structure from which it began. The calculation leaves out thermal and zero-point expansion."]}, "run_times": {"this_property": ["HSE06 single point with band energies (58 atoms, 12 k-points, bands at 9 k-points): 26 s on 16 vCPUs (AMD EPYC).", "r²SCAN+rVV10 single point with independent-particle optics (58 atoms, 45 k-points, 211 bands, k·p interpolation between the k-points): 64 s on 16 vCPUs (AMD EPYC).", "r²SCAN+rVV10 single point with independent-particle optics (58 atoms, 45 k-points, 1 k-point for the optics, 83 empty bands): 36 s on 16 vCPUs (AMD EPYC).", "Together these used 34 vCPU-minutes."]}}